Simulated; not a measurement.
{"film": "amorphous InGaZnO₄ of low density (5.24 g/cm³)", "defect": "an oxygen vacancy", "series": "Oxygen vacancies in amorphous InGaZnO₄ of low density (5.24 g/cm³), from site to site", "method": "Plane-wave PAW DFT in our DFT code, at the one k-point (¼, ¼, ¼) and at the film's own fixed lattice. r²SCAN found the structures, with the middle of a smooth cutoff at 330 eV in the searches and then at 540 eV. HSE06, DD-PBE0 and HISS are single points at those structures, at 510 eV. DD-PBE0 has 1/ε∞ = 0.307 of exact exchange, by the film's calculated ε∞, and HISS is a double range-separated hybrid. An even number of electrons was relaxed without spin, and then tested for a lower magnetic state in r²SCAN, but in the hybrids only at saddles with a narrow gap. \"HSE06, relaxed\" is no single point, but has each structure converged again in HSE06. At each charge DFT relaxed starting structures about the site, and for a full shell that stayed there a learned potential proposed more. The lowest form at the site was taken, which needn't be the lowest in the cell. Where hops were searched, it then settled, step by step, into any lower minimum that it reaches with its electrons kept, either over less than 0.2 eV or, if that minimum is no hop away, by a way no higher than its lowest hop. Values are for the settled form unless they say otherwise. A vacancy lies at that O site of the perfect film which is left over when all O are matched to those by the least movement, so it can move while trapped electrons stay on some of the same metals. An ionised one often settles at another site, and its main level then includes that move. Annealing, which wasn't done, would let an ionised one find lower sites and the glass close up further about it, and so raise its levels. A formation energy has the Fermi level at the conduction edge, counts O from ½O₂ and H from ½H₂ at rest, and has Kumagai and Oba's correction for a charge's images. A level (q/q′) is the Fermi level at which those charges tie. Levels are counted from the same method's conduction edge in the perfect cell, with its atoms at rest, so a negative one is in the gap and a positive one in the band. That edge is at Γ, from a 2×2×2 mesh. Electrons that spread over more than a quarter of the atoms are the band's, and give no value. Atoms' shares and charges, lengths and harmonic wavenumbers are r²SCAN's. A free energy adds the ideal gas and three modes for each atom that comes or goes, and no other change in the film's vibrations or edges. To see whether the glass itself had relaxed, each full shell's form was undone, with any missing O put back in the best of up to 25 holes. A form one hop away wasn't, and may include such a gain. It's the end of one of the lowest few hops, and others may end lower. In, Ga and Zn count as bonded to O within 2.65, 2.35 and 2.5 Å, and to H within 2.45, 2.2 and 2.25. A bond to O is broken or made if it passes that by 0.15 Å on both sides. Coordinates are in Å from the O, the vacant site, the H or the middle of two H.", "film's_making": "The film is modelled by 8 cubic, periodic and stoichiometric cells of 168 atoms, with no surface and no hydrogen of their own. A learned potential cooled each from a melt, at 10 K/ps from 1,900 to 700 K, in a swollen box that it then released, which left it less dense, with wider voids. r²SCAN relaxed the cells to zero pressure, though a cube keeps a shear stress of about 1 GPa, and aged them: it put a vacancy (neutral, and +2) or a proton at each O, or a hydride beside each metal atom, relaxed, undid that and relaxed again, and kept any form that was over 0.04 eV lower with no O–O or metal–metal bond. A wider search can still find lower ones. A sputtered or ALD film isn't made so, and its structure may differ.", "known_errors": "At 34 sites r²SCAN's search was repeated with twice the effort and another seed. Of their 60 forms, 49 kept their energy within 0.05 eV. Seven came out lower, by up to 0.4 eV (about 30% of r²SCAN's gap), and four higher, by up to 0.75. Forms in five compositions were relaxed again in cells eight times as large, in r²SCAN at the lower cutoff and with no new search. Some bare vacancies then gave their electrons to the band, and fell by 0.4 to 1.5 eV (30% of r²SCAN's gap or more), so the small cell can hold forms that a film wouldn't. They were all three neutral ones whose filled level lay within 0.3 eV of the conduction edge, three of 13 from there to 0.7, and seven of nine at +1 within 0.6, but none of 13 deeper forms. With electrons kept at the defect, 39 levels moved by 0.05 eV (root mean square; 4% of that gap), and 81 formation energies by 0.06, but 20 others, in which more than five atoms move over 0.5 Å, by 0.18 (15%). At the same structures, 16 r²SCAN levels differed in VASP by 0.04 eV, and 40 formation energies by 0.07 (root mean squares; 3 and 5% of the gap). From each method's conduction edge, 29 levels lay on average 0.57 eV higher in r²SCAN than in the RPA with G₀W₀'s edge, and 0.40 higher in HSE06 (19 and 14% of G₀W₀'s gap). DD-PBE0's and HISS's differed from the RPA's by 2 and 5% of it (root mean squares), though their gaps are 17% wider. Where the ionised vacancy barely stays at its site, how far it settles depends on the search. ", "lab_check": "We found no measured thermodynamic level or formation energy of this defect in an amorphous film, so those and their trends with composition are unchecked. In crystalline ZnO, each method makes the vacancy deep, with no stable +1 charge, as is observed. Its filled level's depth there was 32% (1.0 eV) less than its absorption peak's energy in HSE06, which misses our bar of 0.8 eV, and 9 to 11% less in DD-PBE0 and HISS. With no bar set, 53 neutral vacancies' filled levels in amorphous InGaZnO₄ were compared with the mean optical depths of states in two sorts of transistor, which were put down to vacancies only by comparison with DFT. On average HSE06's were 17 and 31% too shallow, DD-PBE0's 36 and 13% too deep, and HISS's within 15%. HSE06's gap of amorphous InGaZnO₄ is 21% under measured ones, and DD-PBE0's and HISS's are 8 to 9% over.", "cell": {"atoms": "In24 Ga24 Zn24 O96", "side_Å": 13.11, "film's_density_g/cm³": 5.24}, "site": "cell 2, site 101 (InGa2Zn), an O that was chosen at random, apart from its cell's others", "that_O_in_the_perfect_film": {"its_metals_(and_how_many_O_each_has)": "Ga at 1.89 Å (4 O), Ga at 1.91 Å (5 O), Zn at 2.04 Å (4 O), In at 2.42 Å (5 O)", "Bader_charge_e": -1.31, "electron's_potential_energy_over_the_mean_at_O_eV": -0.69, "atoms_within_3.5_Å_xyz": "O 0.00 0.00 0.00; Ga -1.26 -0.46 1.33; Ga -0.59 1.45 -1.09; Zn -0.24 -1.88 -0.76; In 2.01 1.11 0.78; O 0.78 2.70 0.18; O -1.42 -2.30 1.05; O -2.81 0.39 0.87; O -2.04 0.67 -2.08; O 1.42 0.49 2.62; O 1.23 -2.76 0.07; O 0.64 1.90 -2.40; O -1.87 2.61 -0.27; O -1.26 -0.19 3.12"}, "cell's_gap_eV": {"r²SCAN": 1.27, "HSE06": 2.42, "DD-PBE0": 3.67, "HISS": 3.29, "HSE06, relaxed": 2.49}, "calculated_static_permittivity_in_the_correction": 10.0, "charges": [{"charge": "+2", "starting_structures": "29, of which 17 went to another place or bonding", "has_settled_at_another_O_site": {"its_metals_(and_how_many_O_each_has)": "Ga at 1.92 Å (5 O), Zn at 1.97 Å (4 O), In at 2.17 Å (7 O)", "Bader_charge_e": -1.32, "electron's_potential_energy_over_the_mean_at_O_eV": 0.74}, "from_the_chosen_site_Å": 2.99, "film's_change": {"furthest_move": "O by 2.88 Å", "move_over_0.5_Å": "2 O and 1 Zn", "bonds_broken": "1 In–O and 1 Zn–O", "bonds_made": "1 Ga–O and 1 Zn–O"}, "atoms_within_3.5_Å_xyz": "O 0.20 1.81 1.11; Ga 1.81 0.99 1.13; O -2.11 0.54 -1.04; In -1.84 1.29 1.00; Zn -0.76 -2.27 -1.11; Ga -1.09 0.55 -2.56; O 1.96 -0.65 1.98; O -0.80 -0.17 2.82; O -0.42 -1.19 -2.67; O 2.73 1.13 -0.42; O 0.64 -3.07 -0.14; O 0.38 1.65 -2.77; Zn 2.21 1.01 -2.29; Zn 1.78 -2.55 1.26; O -3.12 -0.37 1.25", "formation_energy_eV": {"r²SCAN": 2.61, "HSE06": 2.69, "DD-PBE0": 3.72, "HISS": 3.5, "HSE06, relaxed": 2.78}, "of_which_the_images'_correction_in_r²SCAN_eV": 0.54, "formation_energy_at_the_chosen_site,_before_it_settles_eV": {"r²SCAN": 3.48, "HSE06": 3.58, "DD-PBE0": 4.65, "HISS": 4.5, "HSE06, relaxed": 3.73}}, {"charge": "+1", "starting_structures": "6, of which 3 gave electrons to the conduction band", "trapped_electrons": {"of_the_highest_filled_level": "Ga with 3 O has 29% (and gains 0.50 e), Ga with 4 O has 10% (and gains 0.23 e)", "closest_of_those_metals": "Ga–Ga at 3.12 Å, against 3.16 in the perfect film"}, "film's_change": {"furthest_move": "Zn by 0.98 Å", "move_over_0.5_Å": "1 Zn", "bonds_broken": "1 Zn–O", "bonds_made": "2 Zn–O"}, "trapped_electrons'_Kohn–Sham_level_eV": {"r²SCAN": -1.09, "HSE06": -1.72, "DD-PBE0": -2.84, "HISS": -2.35, "HSE06, relaxed": -1.66}, "formation_energy_eV": {"r²SCAN": 5.2, "HSE06": 5.32, "DD-PBE0": 5.93, "HISS": 6.09, "HSE06, relaxed": 5.34}, "of_which_the_images'_correction_in_r²SCAN_eV": 0.14}, {"charge": "0", "starting_structures": "35, of which 2 gave electrons to the conduction band", "trapped_electrons": {"of_the_highest_filled_level": "Ga with 3 O has 19% (and gains 0.72 e), Zn with 3 O has 17% (and gains 0.43 e)", "closest_of_those_metals": "Ga–Zn at 2.57 Å, against 3.36 in the perfect film"}, "film's_change": {"furthest_move": "O by 1.10 Å", "move_over_0.5_Å": "1 O and 1 Zn", "bonds_broken": "1 Ga–O and 1 Zn–O", "bonds_made": "1 In–O, 3 Ga–O and 1 Zn–O"}, "atoms_within_3.5_Å_xyz": "Zn -0.25 -1.41 -0.86; Ga -1.07 -0.33 1.46; Ga -0.66 1.08 -1.37; O 0.65 0.32 1.88; In 2.01 1.23 0.69; O 1.12 -2.49 -0.05; O -1.42 -2.14 1.11; O -2.67 0.45 0.84; O -1.70 2.47 -0.57; O 1.00 2.94 0.27; O 0.67 2.00 -2.43; O -2.19 0.69 -2.48; O -1.37 -2.39 -2.11", "trapped_electrons'_Kohn–Sham_level_eV": {"r²SCAN": -1.04, "HSE06": -1.71, "DD-PBE0": -2.8, "HISS": -2.28, "HSE06, relaxed": -1.71}, "formation_energy_eV": {"r²SCAN": 4.22, "HSE06": 4.08, "DD-PBE0": 4.2, "HISS": 4.5, "HSE06, relaxed": 4.09}, "a_lower_form_one_hop_away": {"hop": "the vacancy moves", "barrier_in_r²SCAN_eV": 0.46, "formation_energy_eV": {"r²SCAN": 2.88, "HSE06": 2.84, "DD-PBE0": 3.05, "HISS": 3.46, "HSE06, relaxed": 2.8}}}], "level_(+2/0)_from_the_conduction_edge_eV": {"r²SCAN": 0.81, "HSE06": 0.69, "DD-PBE0": 0.24, "HISS": 0.5, "HSE06, relaxed": 0.66}, "that_level_with_the_lower_forms_one_hop_away_eV": {"r²SCAN": 0.14, "HSE06": 0.07, "DD-PBE0": -0.33, "HISS": -0.02, "HSE06, relaxed": 0.01}, "stable_charge_at_the_conduction_edge,_before_any_hop": {"r²SCAN": "+2", "HSE06": "+2", "DD-PBE0": "+2", "HISS": "+2", "HSE06, relaxed": "+2"}, "those_methods_agree_on_it": true, "levels_with_every_charge_at_the_chosen_site_eV": {"(+2/0)": {"r²SCAN": 0.37, "HSE06": 0.25, "DD-PBE0": -0.22, "HISS": 0.0, "HSE06, relaxed": 0.18}, "(+2/+1)": {"r²SCAN": 1.72, "HSE06": 1.73, "DD-PBE0": 1.28, "HISS": 1.59, "HSE06, relaxed": 1.61}, "(+1/0)": {"r²SCAN": -0.98, "HSE06": -1.24, "DD-PBE0": -1.73, "HISS": -1.59, "HSE06, relaxed": -1.25}}, "correlation_energy_U_there,_the_second_electron's_level_less_the_first's_eV": {"r²SCAN": -2.7, "HSE06": -2.97, "DD-PBE0": -3.02, "HISS": -3.19, "HSE06, relaxed": -2.87}, "notes": ["In DD-PBE0 and HISS, the other charge is the stable one after that hop."], "note_on_the_runs": "A run of rough relaxations has up to four, with the time of all and the steps of the longest.", "run_times": ["rough r²SCAN relaxations of a search, in our DFT code, 41 runs (167 to 168 atoms): 57 to 890 s each on 8 vCPUs (AMD EPYC, Intel Xeon).", "relaxations with a learned potential, and not DFT, 2 runs (167 atoms): 7 to 9 s each on one shared H100.", "r²SCAN relaxation and single point, in our DFT code, 5 runs (167 to 168 atoms): 214 to 2,454 s each on 8 vCPUs (AMD EPYC, Intel Xeon).", "single points in HSE06, DD-PBE0, HISS, with the search for lower states, in our DFT code, 4 runs (167 to 168 atoms): 43 to 52 s each on one H200.", "HSE06 relaxation and single point, in our DFT code, 4 runs (167 to 168 atoms): 21 to 34 s each on one H200.", "rough r²SCAN relaxations of a search, in our DFT code, 5 runs (167 to 168 atoms): 270 to 1,026 s each on 4 vCPUs (AMD EPYC, Intel Xeon).", "single points in HSE06, DD-PBE0, HISS, with the search for lower states, in our DFT code (167 atoms): 4,538 s on 16 vCPUs (AMD EPYC 9R45).", "HSE06 relaxation and single point, in our DFT code (167 atoms): 67 s on one H100.", "the molecule O₂ in each method, in our DFT code (2 atoms): 46 s on one H200.", "r²SCAN force constants by finite differences, in our DFT code (168 atoms): 306 s on 8 vCPUs (AMD EPYC).", "single points in r²SCAN, HSE06, DD-PBE0, HISS, with the search for lower states, in our DFT code (168 atoms): 124 s on one H200.", "single points in HSE06, with the search for lower states, in our DFT code (168 atoms): 39 s on one H200."]}